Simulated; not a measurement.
{"material": "amorphous La₄₉Hf₂₃Zr₁₆Sc₁₂ oxide", "nominal_atomic_percent": {"Hf": 8.53, "La": 18.18, "O": 62.89, "Sc": 4.45, "Zr": 5.94}, "how_its_cells_were_made": "The learned potential PET-MAD-S 1.6 cooled 6 melts of about 100 atoms (starting temperature 3800 to 4500 K) at 83 to 99 K/ps, with its pressure corrected to DFT's, to 45% of their starting temperature, and then to 300 K in a few ps. VASP, in r²SCAN+rVV10 without spin, then relaxed each glass's atoms and volume at 0 K. Springs kept the hot anions from pairing. So fast a quench leaves more disorder than a real glass has, and the composition may really crystallise or unmix.", "cell": "Number 3 of 6. One cell's values scatter about the glass's.", "atoms_in_the_cell": {"Hf": 9, "La": 18, "O": 63, "Sc": 4, "Zr": 6}, "structure": {"method": "A learned potential's quench, last relaxed in r²SCAN+rVV10 by our DFT code.", "cubic_cell_side_angstrom": 11.403, "positions_angstrom": {"Hf": [[3.34, 8.88, 8.5], [1.74, 3.08, 5.84], [5.05, 6.34, 9.36], [6.31, 9.59, 6.1], [1.14, 4.06, 2.77], [10.61, 2.38, 0.14], [7.19, 1.13, 0.58], [5.83, 0.09, 3.4], [4.41, 8.61, 3.74]], "La": [[11.16, 6.6, 0.01], [10.46, 6.15, 4.29], [1.37, 0.26, 9.81], [4.13, 2.41, 11.37], [5.24, 3.45, 3.58], [3.8, 0.74, 7.3], [6.17, 10.29, 9.65], [2.26, 0.79, 2.64], [1.89, 4.11, 9.22], [0.93, 10.34, 5.56], [7.39, 1.44, 6.28], [3.63, 9.73, 0.55], [7.46, 8.45, 1.69], [2.83, 6.44, 5.8], [4.24, 6.06, 1.17], [7.99, 4.65, 1.06], [6.85, 6.25, 5.1], [9.91, 1.81, 3.6]], "O": [[0.64, 5.99, 2.26], [5.09, 8.22, 1.83], [1.61, 9.79, 1.86], [0.63, 2.52, 1.46], [7.8, 9.13, 10.87], [9.89, 1.47, 5.88], [2.59, 0.62, 0.43], [6.39, 9.41, 3.93], [10.29, 11.24, 8.4], [0.11, 3.82, 7.26], [11.11, 8.4, 3.18], [8.94, 5.73, 8.89], [9.4, 8.63, 8.89], [0.28, 6.69, 6.29], [4.3, 8.13, 10.25], [2.37, 8.77, 4.53], [2.32, 7.51, 0.8], [10.42, 9.31, 5.8], [10.26, 4.32, 0.08], [8.77, 2.73, 8.02], [5.95, 5.03, 8.11], [8.47, 7.3, 3.65], [5.49, 2.05, 7.65], [1.24, 1.33, 6.88], [10.38, 4.06, 3.28], [6.83, 3.79, 5.9], [4.69, 5.12, 5.25], [8.92, 2.13, 1.26], [6.4, 6.19, 10.96], [6.48, 7.72, 8.73], [9.06, 10.05, 2.52], [6.37, 5.34, 2.73], [3.83, 4.95, 10.41], [10.85, 0.16, 0.17], [5.45, 11.4, 5.49], [6.35, 3.02, 0.68], [0.03, 2.28, 9.67], [8.84, 6.76, 0.4], [10.68, 8.95, 0.11], [8.17, 10.71, 5.41], [2.85, 4.28, 7.17], [3.09, 3.96, 2.05], [1.1, 2.36, 4.05], [3.62, 2.41, 5.5], [2.89, 1.98, 9.32], [4.61, 1.47, 2.51], [9.06, 5.45, 6.24], [1.81, 9.82, 7.66], [3.52, 6.92, 8.03], [0.44, 5.97, 9.27], [1.49, 4.8, 4.66], [4.78, 9.81, 7.56], [5.05, 7.96, 5.54], [5.5, 0.68, 10.92], [3.99, 10.46, 3.11], [7.32, 10.63, 7.72], [6.66, 10.94, 1.65], [8.18, 0.34, 10.49], [3.36, 6.87, 3.29], [7.08, 1.66, 3.79], [0.02, 11.39, 3.39], [7.9, 8.32, 6.2], [3.39, 10.48, 9.74]], "Sc": [[9.57, 10.27, 10.36], [4.9, 3.83, 6.82], [7.87, 4.45, 7.63], [8.96, 9.19, 4.36]], "Zr": [[1.61, 7.84, 2.66], [10.69, 5.71, 7.63], [10.94, 10.1, 1.81], [8.02, 7.27, 9.89], [10.56, 1.9, 7.7], [9.16, 9.8, 7.29]]}}, "density": {"method": "The volume that VASP's r²SCAN+rVV10 gave after the learned potential's quench.", "known_error": "It was 4% from the measured density (root mean square) in 45 oxide glasses and dense films.", "g_per_cm3": 6.54}, "thermal_conductivity": {"method": "Calculated by the harmonic theory of Allen and Feldman, in r²SCAN+rVV10 without spin, by our plane-wave PAW DFT code. That relaxed the cell's atoms again at its volume, to 0.003 eV/Å, and found its force constants by perturbation theory, at 500 eV and Γ. They were interpolated to 4×4×4 wavevectors, with the long-ranged forces of the Born charges. A mode's diffusivity sums its couplings to the others by the heat flux, and we gave that sum's delta function a Gaussian's standard deviation of 0.97 meV, which is four spacings of the lower half of the modes. The modes have Bose–Einstein statistics, and the structure is frozen at every temperature. Anharmonicity, the long free paths of sound waves, any electrons' heat and a film's interfaces are left out.", "known_error": "It usually reads low, and it failed its check on films. For about 55 bulk oxide glasses at room temperature, it gave a median 0.8 of the measured value, and 0.65 to 1.1 for eight in ten. About a quarter of those were measured as diffusivities, which we multiplied by our own heat capacities. For 19 oxide and nitride films the median was 0.8 too, but that range was 0.5 to 1.6, and it predicted the changes between one laboratory's films no better than assuming none. In–Zn and In–Ga–Zn oxides read 0.45 to 0.75, and no oxide of Hf or Zr could be checked. Other temperatures are nearly unchecked, and the cold values can be much lower still, as Si₃N₄'s was at 100 K.", "cautions": ["Some of these results are doubtful; see the notes after them."], "at_300_k_w_per_m_k": 0.758, "along_x_y_and_z_at_300_k_w_per_m_k": [0.739, 0.799, 0.736], "by_temperature_w_per_m_k": {"100 K": 0.396, "150 K": 0.539, "200 K": 0.641, "250 K": 0.71, "300 K": 0.758, "400 K": 0.815, "500 K": 0.845, "600 K": 0.863}, "notes_on_the_results": {"cautions": ["In this cell, some interpolated modes away from Γ are imaginary, and are left out."]}}, "dielectric_response": {"method": "Perturbation theory in r²SCAN+rVV10 by our DFT code, on a shifted 2×2×2 mesh, with the ions' part from the harmonic modes at Γ. One soft mode can dominate that part in a cell.", "known_error": "These weren't themselves checked against measurements. In 356 oxide cells both constants were a median 2% above those of a method in VASP, whose static constant erred by about 25% against measured oxides. That one was 1.6 to 1.8 times too high for five of nine films with much La or Zr, and only 0.4 to 0.6 of the four highest measured constants, those of Nb₂O₅, SrTa₂O₆, LaLuO₃ and a bismuth borate.", "electronic_dielectric_constant": 4.27, "static_dielectric_constant": 21.2, "mean_born_charges_e": {"Hf": 4.62, "La": 4.19, "O": -2.55, "Sc": 3.64, "Zr": 4.87}}, "run_times": ["r²SCAN+rVV10 relaxation, perturbation theory with a field and Allen–Feldman sums in our DFT code (100 atoms): 791 s on 16 vCPUs (AMD EPYC)."]}